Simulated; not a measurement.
{"formula": "HfS2", "space_group": "P-3m1", "property": "core-level shift in X-ray photoemission", "of": {"line": "Hf 4f", "reference": "hafnium, in space group 194"}, "method": {"name": "r²SCAN without spin–orbit coupling, with a core electron taken out of one atom in a supercell of 54 atoms, and the valence electrons relaxed (ΔSCF). Our own script subtracts the reference crystal's result", "program": "VASP 6.6.1, with our DFT code and pydefect 0.10.1 for a charged supercell's images", "known_error": "In our tests on 31 lines of mostly covalent crystals with a gap and no oxygen or halogen, it missed the measured shifts by 0.3 eV on average, usually too high, and by about 0.9 in diamond, AlN and ZnS, while in ionic oxides most shifts were about 1 eV too high."}, "notes": ["The hole leaves the supercell charged. The screening part includes a correction of +0.25 eV for its periodic images, with the electrons' permittivity of 4.8 to 8.8 that our DFT code gives in r²SCAN.", "Counted from the valence band's top, as the known error's measurements of such crystals are too, a shift tells as much of that top as of the atom's charge. Counted from the Fermi level, as most spectra are, the line would lie higher by up to that top's real distance from the conduction band. The top is r²SCAN's, whose error differs between kinds of state, so a small shift between two crystals with unlike tops may be the functional's.", "A positive shift is a higher binding energy than the reference's. The initial-state part is from the level's depth in the ground state, and the screening part is positive where the hole is screened less well than in the reference. Satellites, vibrations and surfaces are left out.", "The level's depth is from the crystal's own cell, and the screening part from two runs of the supercell with the same settings, with the hole and without. There the hole's atom is a species of its own, and the others may have softer PAW files.", "The reference was calculated at its measured structure.", "The remaining notes are on the crystal's structure and ground state.", "The gap in r²SCAN+rVV10 is typically 20 to 30% too narrow, by our tests."], "caution": "The crystal's structure or ground state is in some doubt; see the notes after the results.", "values": {"binding_energy_from_the_valence_band_top_eV": 15.42, "binding_energy_shift_eV": 1.22, "initial_state_part_eV": 0.17, "screening_part_eV": 1.04, "counted_from": "the valence band's top", "reference_counted_from": "the Fermi level"}, "structure": {"cell": {"a": 3.63, "c": 5.88}, "sites": [["Hf", "1a", 0, 0, 0], ["S", "2d", "1/3", "2/3", 0.2445]], "relaxed_in": "r²SCAN+rVV10", "starting_structure": "a calculated one from the Materials Project"}, "ground_state": {"method": "r²SCAN+rVV10", "program": "our DFT code", "energy_above_hull_meV_per_atom": 0, "magnetic_order": "none"}, "notes_on_the_results": {"notes": ["The remaining notes are on the crystal's structure and ground state.", "Only estimates put some other structures of this formula higher, so one may still be lower. They rest on stored DFT results in our DFT code's r²SCAN, shifted by a fit to the scale of our DFT code's r²SCAN+rVV10. Only the shift depends on structures that a learned potential relaxed."]}, "run_times": {"this_property": ["Our DFT code, r²SCAN DFPT permittivity and Born charges with their ground state (3 atoms, 320 k-points, 1,152-point k-mesh for the density and further k-points of its own for the field's response): 24 s on 4 vCPUs (AMD EPYC).", "pydefect, image-charge correction: 2 s on 4 vCPUs (AMD EPYC).", "Its runs, timed or not, include those on its reference."]}}